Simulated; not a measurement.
{"formula": "CaHf2WO8", "space_group": "Cmmm", "property": "electric field gradients and quadrupole couplings", "method": {"name": "r²SCAN", "program": "dft", "known_error": "In our tests on 74 crystals, 83 quadrupole couplings of various elements lay typically 10% from the measured ones, and within 25% four times in five, though small ones can be far off."}, "notes": ["The gradients are for atoms at rest. Vzz is the tensor's principal value of largest size. A coupling is the size of eQVzz/h, for the isotope's tabulated quadrupole moment Q (Stone, IAEA, INDC(NDS)-0833, 2021). A site's number counts its element's sites in the structure's order.", "Spin–orbit coupling is left out, which can move the gradients at and beside Hf and W. In our tests it moved some heavy elements' by next to nothing, and Bi's in Bi₂Se₃ by over half.", "We haven't compared a gradient at W with measurement, so the known error doesn't cover it.", "The remaining notes are on the crystal's structure and ground state.", "The gap in r²SCAN is typically 20 to 30% too narrow, by our tests."], "caution": "Some of these results are doubtful; see the notes after them.", "values": {"sites": {"Ca": {"Vzz_1e21_V_per_m2": 4.69, "asymmetry": 0.88, "isotope": "43Ca", "quadrupole_coupling_size_MHz": 4.63, "highest_NQR_line_MHz": 0.908}, "Hf": {"Vzz_1e21_V_per_m2": 18.5, "asymmetry": 0.49, "isotope": "177Hf", "quadrupole_coupling_size_MHz": 1511, "highest_NQR_line_MHz": 315}, "W": {"Vzz_1e21_V_per_m2": 24.0, "asymmetry": 0.17}, "O1": {"Vzz_1e21_V_per_m2": -2.27, "asymmetry": 0.15, "Vzz_axis": "along b (towards a neighbouring Ca)", "isotope": "17O", "quadrupole_coupling_size_MHz": 1.4, "highest_NQR_line_MHz": 0.419}, "O2": {"Vzz_1e21_V_per_m2": -4.32, "asymmetry": 0.93, "Vzz_axis": "along a", "isotope": "17O", "quadrupole_coupling_size_MHz": 2.68, "highest_NQR_line_MHz": 0.716}, "O3": {"Vzz_1e21_V_per_m2": 1.88, "asymmetry": 0.3, "Vzz_axis": "at 22° to its shortest bond (to W)", "isotope": "17O", "quadrupole_coupling_size_MHz": 1.17, "highest_NQR_line_MHz": 0.344}}}, "structure": {"cell": {"a": 6.773, "b": 6.878, "c": 6.507}, "sites": [["Ca", "2a", 0, 0, 0], ["Hf", "4l", 0, 0.5, 0.2454], ["W", "2d", 0, 0, 0.5], ["O", "4i", 0, 0.3197, 0], ["O", "4j", 0, 0.2875, 0.5], ["O", "8o", 0.1965, 0, 0.2913]], "relaxed_in": "r²SCAN", "starting_structure": "a calculated one from the Alexandria database"}, "ground_state": {"method": "r²SCAN", "program": "dft", "energy_above_hull_meV_per_atom": 117, "magnetic_order": "none"}, "notes_on_the_results": {"notes": ["By Löwdin's projections, O1's p orbital along the axis of Vzz holds 1.67 electrons, and the two across it 1.66 each on average; O2's p orbital along the axis of Vzz holds 1.72 electrons, and the two across it 1.64 each on average; O3's p orbital along the axis of Vzz holds 1.62 electrons, and the two across it 1.67 each on average. These counts move charge from anions to cations, so they compare only between sites with like neighbours, and to about 0.03 electron. In our tests an imbalance of under 0.2 electron followed the gradient poorly.", "Where the asymmetry is near 1, Vzz's sign and axis say little."]}, "run_times": {"this_property": ["r²SCAN single point with electric field gradients (12 atoms, 256 k-points): 16 s on 4 vCPUs (AMD EPYC).", "r²SCAN single point (12 atoms, 256 k-points): 20 s on 4 vCPUs (AMD EPYC).", "Together these used 2.4 vCPU-minutes."]}}